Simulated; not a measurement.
{"property": "hyperfine couplings of a paramagnetic defect, as ESR and ENDOR would see them", "host": "bixbyite Y₂O₃", "formula": "Y2O3", "defect": "Ge on a site of Y next to Ge on a site of Y", "symbol": "Ge_Y–Ge_Y", "charge": -1, "spin_S": "1/2", "lies_on": "site 1 of Y's 2 kinds (6 O at a mean 2.28 Å in the crystal) and site 2 of Y's 2 kinds (6 O at a mean 2.28 Å in the crystal)", "method": "Every coupling is calculated by DFT, and not measured, in the plane-wave PAW program VASP 6.6.1 (a patched build), with the tensors as in Szász, Hornos, Marsman and Gali (Phys. Rev. B 88, 075202). Each is under its method's name: the screened hybrid HSE06; DD-PBE0, an unscreened hybrid with a share of 1/ε∞ = 0.267 of exact exchange (with ε∞ from r²SCAN in our DFT code); the meta-GGA r²SCAN; or the GGA PBEsol. With less exact exchange a trapped carrier tends to spread further. The cell has 160 sites, on r²SCAN's lattice from our DFT code, with the Γ point alone, a cutoff of 400 eV and the PAW files Ge_d_GW, O and Y_sv. The starting structure and the spin came from an earlier search over sites, shapes and spins, in r²SCAN and HSE06 in our DFT code. HSE06 relaxed it at that spin, aiming at forces under 0.05 eV/Å. Each method was then made self-consistent at that one structure and spin, from HSE06's orbitals. The contact term includes VASP's perturbative term for the core's polarisation at O, which VASP finds with a GGA's potential in every method. It leaves out the frozen core's polarisation at Ge and Y. The calculation is scalar-relativistic, with no spin–orbit coupling, and so has no g shift and no orbital term. It has no vibrations either. Nuclear spins, moments and abundances are from EasySpin's table, after Stone (IAEA INDC(NDS)-0658 and 0650).", "lab_check": "For nuclei other than transition-metal guests' own, the method passed its check against 73 measured couplings of 45 centres: HSE06's median error in a coupling's size was 7%, with 65 within 30%. DD-PBE0's was 7%, r²SCAN's 10% and PBEsol's 19%. HSE06's median error in 16 measured quadrupole couplings' sizes was 8%, and 58 of 71 centres had the point group of their source's model. Signs weren't checked, and many of the measured values were read from abstracts or from others' tables. Another 8 measured centres have no finished calculation.", "known_error": "In tests in HSE06 on a few centres, the largest coupling of the atom with the most spin changed by up to 7% in a cell twice as large (5 centres, in SiC, AlN, Si₃N₄ and HfO₂), by up to 3% with a higher cutoff and finer grids (9 centres), and by under 1% when relaxed further (10). In the first two of those tests, weaker couplings changed by up to 11% and 6%. All of those were at the Γ point. For five more centres in smaller cells of InGaZnO₄, In₂O₃ and ZnO, three of them at a mean-value point, the higher cutoff and finer grids changed none by over 4%. In narrower gaps the spin reaches further, and the errors are larger: for Se⁺ in Si, in PBEsol, 512 sites on a mesh changed the nearest Si's coupling by about 20%, and a weaker one by over a factor of two. Each PAW file was tested on a few small radicals or free ions, against all-electron X2C in PySCF in the same functional, with the coupling's operator by our own code. Each isotope below has VASP's error in a for the worst test with s-like spin, and for the worst with pure p or d spin, whose a comes from polarisation alone, where there was such a test. Those errors are percentages of the all-electron HSE06 value, and a positive one lies on the side away from zero. With p or d spin, much of r²SCAN's and PBEsol's difference from HSE06 in a is this error in the core's treatment, so b and the atoms' spins compare the functionals more fairly. The field gradients weren't tested in that way. Quadrupole couplings of B, Zn, Ga, Ge and In may be somewhat off. Searching 61 defects again, with three times the random moves, found a lower state at 7 of their 183 stable charges (4%).", "definitions": "Couplings are for H = S·A·I, with the state's whole spin S, and include the sign of the isotope's magnetic moment. The isotropic part a is the contact term. The axial part b is half of the dipolar principal value of largest size, so an axial tensor has a + 2b along its axis and a − b across it. At g = 2, 28.0 MHz splits a line by 1 mT. Vzz is the electric field gradient's principal value of largest size, and η is |Vxx − Vyy|/|Vzz|. In the methods other than HSE06, b and Vzz are from the principal values whose axes lie nearest to HSE06's. An atom's spin is the net spin, in electrons, of all the space that is nearer to it than to any other atom, so a vacancy's is shared among its neighbours. The parts by angular momentum are those within its PAW sphere, which misses much of a diffuse orbital and can take in some of a neighbour's. Places are in Å from the defect's middle. They and the axes are in the Cartesian frame of the primitive cell below. A small v is a vacancy.", "notes": ["In the search this charge was never the lowest, at any Fermi level in the gap, so it would be seen only out of equilibrium, as after light or irradiation."], "structure_in_HSE06": {"in_words": "One Ge lies 0.44 Å from a 6-fold site of Y, with 3 O at 1.78 to 1.87 Å. One Ge lies 0.41 Å from a 6-fold site of Y, with 3 O at 1.92 to 2.03 Å. Those two atoms are 3.73 Å apart.", "atoms_as_element_x_y_z_spin": ["Ge 1.26 0.26 -1.35 0.50", "Ge -1.26 -0.26 1.35 0.00", "O 0.71 1.59 -0.30 0.10", "O 2.46 1.05 -2.51 0.08", "O 2.41 -0.82 -0.33 0.11", "O -0.59 -1.58 0.13 0.03", "O -2.77 -1.25 2.21 0.00", "O -0.04 -1.04 2.77 0.00", "O -0.50 1.71 -2.88 0.03", "O -0.10 -1.43 -3.22 0.10", "O -2.74 1.83 2.78 0.00", "O -2.95 1.34 -0.49 0.00", "Y 1.20 -2.25 1.24 0.00"]}, "spin_on_all_atoms_by_element": {"HSE06": {"Ge": 0.5, "O": 0.48, "Y": 0.02}, "DD-PBE0": {"Ge": 0.5, "O": 0.48, "Y": 0.02}, "r²SCAN": {"Ge": 0.49, "O": 0.49, "Y": 0.02}, "PBEsol": {"Ge": 0.45, "O": 0.51, "Y": 0.04}}, "isotopes": {"⁷³Ge": {"I": "9/2", "γ/2π_MHz/T": -1.49, "Q_barn": -0.19, "natural_abundance_percent": 7.73, "tests_on_radicals": {"with s-like spin": {"all_electron_a_in_HSE06_MHz": -209, "VASP's_error_percent": {"HSE06": -3, "r²SCAN": -4, "PBEsol": 0}}, "with pure p spin": {"all_electron_a_in_HSE06_MHz": -60.2, "VASP's_error_percent": {"HSE06": -12, "r²SCAN": -18, "PBEsol": 1}}, "VASP's_error_in_b_in_HSE06_percent": -1}}, "¹⁷O": {"I": "5/2", "γ/2π_MHz/T": -5.774, "Q_barn": -0.0256, "natural_abundance_percent": 0.038, "tests_on_radicals": {"with s-like spin": {"all_electron_a_in_HSE06_MHz": -275, "VASP's_error_percent": {"HSE06": 3, "r²SCAN": 15, "PBEsol": 6}}, "with pure p spin": {"all_electron_a_in_HSE06_MHz": -58.8, "VASP's_error_percent": {"HSE06": 5, "r²SCAN": 69, "PBEsol": 19}}, "VASP's_error_in_b_in_HSE06_percent": 2}}, "⁸⁹Y": {"I": "1/2", "γ/2π_MHz/T": -2.095, "natural_abundance_percent": 100.0, "tests_on_radicals": {"with pure d spin": "none", "with s-like spin": {"all_electron_a_in_HSE06_MHz": -782, "VASP's_error_percent": {"HSE06": 3, "r²SCAN": 4, "PBEsol": 3}}, "VASP's_error_in_b_in_HSE06_percent": 8}}}, "about_the_shells": "No symmetry was imposed on the runs. The approximate point group has those of the crystal's operations that keep the nearby atoms within 0.07 Å (0.2 Å in a flexible network, if its bonds match), and the main spins and their couplings within 15%, in HSE06 or on a mesh if one was run. Spins and tensors are averaged over it, since the supercell and its k-point often have less symmetry than the defect. Where they split like nuclei by more than that, the group found is too low. A shell is the nuclei of one element that lie about as far from the defect's middle and whose principal values match within about 5% of the largest, by symmetry or by chance. Its values are their mean, and its place, neighbours and axis are those of one of them. Only the defect's own atoms, those with the most spin and the most strongly coupled are given, and none that lies nearly as close to the defect's image in the next cell. The values are for one frozen structure, whose spin can be gathered on fewer atoms than ESR finds. A real centre that hops or tunnels between like distortions shows their average, and one on another of the host's sites may differ.", "approximate_point_group": "C1", "shells": [{"nucleus": "⁷³Ge", "count": 1, "role": "the defect's own and the one with the most spin in HSE06", "place_Å": "1.26 0.26 -1.35", "neighbours": "3 O at 1.78 to 1.87 Å", "spin_on_each_atom": {"HSE06": 0.502, "DD-PBE0": 0.503, "r²SCAN": 0.491, "PBEsol": 0.451}, "spin_in_its_sphere_in_HSE06": {"s": 0.222, "p": 0.159, "d": 0.003}, "isotropic_a_MHz": {"HSE06": -789, "DD-PBE0": -795, "r²SCAN": -769, "PBEsol": -731}, "axial_b_MHz": {"HSE06": -18.9, "DD-PBE0": -19.1, "r²SCAN": -18.3, "PBEsol": -15.8}, "principal_values_in_HSE06_MHz": [-827, -771, -770], "axis_of_b_in_HSE06": "0.66 0.60 0.44", "quadrupole_coupling_eQVzz/h_MHz": {"HSE06": 31.3, "DD-PBE0": 31.5, "r²SCAN": 30.2, "PBEsol": 27.6}, "η_in_HSE06": 0.74}, {"nucleus": "⁷³Ge", "count": 1, "role": "the defect's own", "place_Å": "-1.26 -0.26 1.35", "from_the_nearest_atom_with_the_most_spin_Å": 3.73, "neighbours": "3 O at 1.92 to 2.03 Å", "spin_on_each_atom": {"HSE06": 0.001, "DD-PBE0": 0.001, "r²SCAN": 0.001, "PBEsol": 0.002}, "spin_in_its_sphere_in_HSE06": {"p": 0.001}, "isotropic_a_MHz": {"HSE06": -0.8, "DD-PBE0": -0.71, "r²SCAN": -0.48, "PBEsol": -2.44}, "axial_b_MHz": {"HSE06": -0.1, "DD-PBE0": -0.1, "r²SCAN": -0.12, "PBEsol": -0.13}, "principal_values_in_HSE06_MHz": [-1.0, -0.75, -0.67], "axis_of_b_in_HSE06": "0.23 0.95 -0.19", "quadrupole_coupling_eQVzz/h_MHz": {"HSE06": 63.7, "DD-PBE0": 64.3, "r²SCAN": 61.2, "PBEsol": 53.7}, "η_in_HSE06": 0.48}, {"nucleus": "¹⁷O", "count": 1, "place_Å": "2.41 -0.82 -0.33", "from_the_nearest_atom_with_the_most_spin_Å": 1.87, "neighbours": "1 Ge at 1.87 Å and 3 Y at 2.36 to 2.45 Å", "spin_on_each_atom": {"HSE06": 0.106, "DD-PBE0": 0.107, "r²SCAN": 0.106, "PBEsol": 0.108}, "spin_in_its_sphere_in_HSE06": {"s": 0.009, "p": 0.084}, "isotropic_a_MHz": {"HSE06": -73.4, "DD-PBE0": -74.1, "r²SCAN": -75.8, "PBEsol": -69.5}, "core's_part_of_a_in_HSE06_MHz": 13.3, "axial_b_MHz": {"HSE06": -17.2, "DD-PBE0": -17.3, "r²SCAN": -17.3, "PBEsol": -16.3}, "principal_values_in_HSE06_MHz": [-108, -56.3, -56.0], "axis_of_b_in_HSE06": "0.75 -0.17 0.64", "quadrupole_coupling_eQVzz/h_MHz": {"HSE06": -4.44, "DD-PBE0": -4.43, "r²SCAN": -4.27, "PBEsol": -4.19}, "η_in_HSE06": 0.17}, {"nucleus": "¹⁷O", "count": 1, "place_Å": "0.71 1.59 -0.30", "from_the_nearest_atom_with_the_most_spin_Å": 1.78, "neighbours": "1 Ge at 1.78 Å and 2 Y at 2.22 to 2.50 Å", "spin_on_each_atom": {"HSE06": 0.102, "DD-PBE0": 0.102, "r²SCAN": 0.103, "PBEsol": 0.104}, "spin_in_its_sphere_in_HSE06": {"s": 0.006, "p": 0.087}, "isotropic_a_MHz": {"HSE06": -49.1, "DD-PBE0": -49.7, "r²SCAN": -52.1, "PBEsol": -44.9}, "core's_part_of_a_in_HSE06_MHz": 14.2, "axial_b_MHz": {"HSE06": -18.0, "DD-PBE0": -18.1, "r²SCAN": -18.2, "PBEsol": -17.2}, "principal_values_in_HSE06_MHz": [-85.1, -31.2, -31.1], "axis_of_b_in_HSE06": "0.13 0.82 0.55", "quadrupole_coupling_eQVzz/h_MHz": {"HSE06": -5.2, "DD-PBE0": -5.2, "r²SCAN": -4.95, "PBEsol": -4.73}, "η_in_HSE06": 0.38}, {"nucleus": "¹⁷O", "count": 1, "place_Å": "2.46 1.05 -2.51", "from_the_nearest_atom_with_the_most_spin_Å": 1.84, "neighbours": "1 Ge at 1.84 Å and 3 Y at 2.35 to 2.44 Å", "spin_on_each_atom": {"HSE06": 0.084, "DD-PBE0": 0.084, "r²SCAN": 0.083, "PBEsol": 0.086}, "spin_in_its_sphere_in_HSE06": {"s": 0.007, "p": 0.066}, "isotropic_a_MHz": {"HSE06": -56.3, "DD-PBE0": -56.8, "r²SCAN": -58.2, "PBEsol": -54.8}, "core's_part_of_a_in_HSE06_MHz": 10.5, "axial_b_MHz": {"HSE06": -13.8, "DD-PBE0": -14.0, "r²SCAN": -13.9, "PBEsol": -13.1}, "principal_values_in_HSE06_MHz": [-84.0, -42.6, -42.4], "axis_of_b_in_HSE06": "0.76 0.60 -0.26", "quadrupole_coupling_eQVzz/h_MHz": {"HSE06": -4.45, "DD-PBE0": -4.45, "r²SCAN": -4.3, "PBEsol": -4.18}, "η_in_HSE06": 0.18}, {"nucleus": "¹⁷O", "count": 1, "place_Å": "-0.10 -1.43 -3.22", "from_the_nearest_atom_with_the_most_spin_Å": 2.86, "neighbours": "3 Y at 2.15 to 2.24 Å", "spin_on_each_atom": {"HSE06": 0.102, "DD-PBE0": 0.101, "r²SCAN": 0.103, "PBEsol": 0.106}, "spin_in_its_sphere_in_HSE06": {"s": 0.007, "p": 0.07}, "isotropic_a_MHz": {"HSE06": -55.8, "DD-PBE0": -56.5, "r²SCAN": -61.1, "PBEsol": -48.2}, "core's_part_of_a_in_HSE06_MHz": 10.8, "axial_b_MHz": {"HSE06": -13.6, "DD-PBE0": -13.7, "r²SCAN": -14.1, "PBEsol": -13.3}, "principal_values_in_HSE06_MHz": [-83.1, -42.3, -42.1], "axis_of_b_in_HSE06": "0.47 0.57 0.67", "quadrupole_coupling_eQVzz/h_MHz": {"HSE06": -1.87, "DD-PBE0": -1.88, "r²SCAN": -2.04, "PBEsol": -2.04}, "η_in_HSE06": 0.62}, {"nucleus": "¹⁷O", "count": 1, "place_Å": "-0.50 1.71 -2.88", "from_the_nearest_atom_with_the_most_spin_Å": 2.75, "neighbours": "3 Y at 2.17 to 2.21 Å", "spin_on_each_atom": {"HSE06": 0.033, "DD-PBE0": 0.033, "r²SCAN": 0.034, "PBEsol": 0.036}, "spin_in_its_sphere_in_HSE06": {"s": 0.002, "p": 0.022}, "isotropic_a_MHz": {"HSE06": -15.7, "DD-PBE0": -15.9, "r²SCAN": -17.4, "PBEsol": -13.8}, "core's_part_of_a_in_HSE06_MHz": 3.48, "axial_b_MHz": {"HSE06": -4.58, "DD-PBE0": -4.6, "r²SCAN": -4.87, "PBEsol": -4.69}, "principal_values_in_HSE06_MHz": [-24.9, -11.2, -11.1], "axis_of_b_in_HSE06": "-0.43 0.76 -0.49", "quadrupole_coupling_eQVzz/h_MHz": {"HSE06": 0.89, "DD-PBE0": 0.9, "r²SCAN": 0.99, "PBEsol": 0.91}, "η_in_HSE06": 0.42}, {"nucleus": "⁸⁹Y", "count": 1, "place_Å": "1.28 3.11 1.22", "from_the_nearest_atom_with_the_most_spin_Å": 3.83, "neighbours": "6 O at 2.22 to 2.32 Å", "spin_on_each_atom": {"HSE06": 0.007, "DD-PBE0": 0.007, "r²SCAN": 0.007, "PBEsol": 0.008}, "spin_in_its_sphere_in_HSE06": {"s": 0.002, "p": 0.007, "d": 0.007, "f": 0.001}, "isotropic_a_MHz": {"HSE06": -10.7, "DD-PBE0": -10.7, "r²SCAN": -11.5, "PBEsol": -12.2}, "axial_b_MHz": {"HSE06": -1.16, "DD-PBE0": -1.15, "r²SCAN": -1.21, "PBEsol": -1.28}, "principal_values_in_HSE06_MHz": [-13.0, -9.56, -9.47], "axis_of_b_in_HSE06": "0.27 0.63 0.73"}], "agreement_between_methods": {"about": "Each is against HSE06. The overlap is 1 − Σ|s − s′|/Σ(|s| + |s′|) over all atoms, and is 1 where their spins are the same. The counts and the mean are over the shells above that have a principal value of 5 MHz or more in HSE06, and the mean is of the changes' sizes, in the principal value whose axis lies nearest to that of HSE06's largest. DD-PBE0 has nearly HSE06's share of exact exchange in this host, so their agreement is little test.", "DD-PBE0": {"overlap_of_the_atoms'_spins": 1.0, "shells_with_the_same_sign_of_a": "7 of 7", "same_strongest_shell": true, "mean_change_in_the_largest_principal_value_percent": 1}, "r²SCAN": {"overlap_of_the_atoms'_spins": 0.99, "shells_with_the_same_sign_of_a": "7 of 7", "same_strongest_shell": true, "mean_change_in_the_largest_principal_value_percent": 5}, "PBEsol": {"overlap_of_the_atoms'_spins": 0.95, "shells_with_the_same_sign_of_a": "7 of 7", "same_strongest_shell": true, "mean_change_in_the_largest_principal_value_percent": 8}}, "host_crystal": {"space_group": "Ia-3", "primitive_cell_Å": ["5.3045 5.3045 5.3045", "5.3045 -5.3045 -5.3045", "-5.3045 5.3045 -5.3045"], "supercell_matrix": [[-1, 1, 0], [0, -1, 1], [1, 2, 1]], "nearest_image_Å": 15}, "run_times": ["a rough start in PBEsol or PBEsol+U, an HSE06 relaxation, and the couplings in HSE06 and then in the three other methods, in VASP (160 atoms): 6,064 s on 32 vCPUs (Intel Xeon)."]}